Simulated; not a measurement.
{"material": "A free film of polar orthorhombic (Pca2₁) ZrO2 with (011) faces, 8 layers of cations thick, at its crystal's own lattice, with 3 × (H2O taken up) on each face of the cell", "series": ["A free film of polar orthorhombic (Pca2₁) ZrO2 with (011) faces, 8 layers of cations thick, at its crystal's own lattice, with both faces ended alike. What changes is the ending.", "A free film of polar orthorhombic (Pca2₁) ZrO2 with (011) faces, 8 layers of cations thick, at its crystal's own lattice, with 3 × (H2O taken up) on each face of the cell. What changes is what cancels the polarisation's bound charge.", "A free film of a compound in the phase polar orthorhombic (Pca2₁) with (011) faces, 8 layers of cations thick, at its crystal's own lattice, with 3 × (H2O taken up) on each face of the cell. What changes is the compound.", "A free film of ZrO2 with faces that come from the fluorite cube's {110}, 8 layers of cations thick, at its crystal's own lattice, with 3 × (H2O taken up) on each face of the cell. What changes is the phase and its face.", "A free film of polar orthorhombic (Pca2₁) ZrO2 with (011) faces, 8 layers of cations thick, at its crystal's own lattice, with n × (H2O taken up) on each face of the cell. What changes is the number n."], "method": "Plane-wave PAW DFT in VASP 6.6.1, with static nuclei and a 600 eV cutoff, on a neutral periodic film of Zr16O38H12 with 14 Å of vacuum and a dipole correction. It was cut from the crystal's r²SCAN+rVV10 structure (indexed on a cell of 5.273, 5.062 and 5.085 Å at 90.0°, 90.0° and 90.0°), with a face of 5.273 × 7.175 Å at 90.0°. Energies are on a 2×1 k-mesh that is shifted off Γ. Levels are on a 2×2 one with Γ, which can miss a band's edge, and so are HSE06's energies, as differences from r²SCAN+rVV10's. One-shot HSE06 is HSE06's energy and levels on r²SCAN+rVV10's orbitals, without self-consistency. There is no vibrational energy, substrate or electrode. The learned potential PET-MAD, with an electrostatic term of ours, relaxed 1301 arrangements of a face on 1 cut of the crystal, with the inside held, and then 48 whole films. With its steps, r²SCAN+rVV10 relaxed 3 structures, and this is the lowest that keeps the phase. The others ended +0.07 and +0.17 eV from it. No larger cell was searched, and no other phase unless the film fell into it. Every atom was free, with no symmetry. The other functionals' values are single points on that structure and on its crystal's. By our own marks, a film keeps its phase if at most a twentieth of its middle layers' bonds break, as few are new, and as vectors they lie within 0.35 Å of the crystal's on average. A bond that moves by over 1.2 Å counts as broken.", "known_errors": ["r²SCAN+rVV10's adsorption energies of water, with no vibrations, against 10 heats measured on oxides' powders: 39% off on average (our mark is 25%), and 10 are too large in size; the changes between them are 59% off (mark 50%), and 26 of 33 go the right way. This missed our marks.", "r²SCAN+rVV10's adsorption energies of water and ammonia, with no vibrations, against 6 from thermal desorption off single faces of TiO2 and MgO: 24% off on average (our mark is 25%), and 5 are too large in size; the changes between them are 40% off (mark 50%), and 6 of 6 go the right way. This met our marks.", "r²SCAN+rVV10's surface energies with water, against 7 measured on powders: 62% off on average (our mark is 25%), and 0 are too large in size; the changes between them are 92% off (mark 50%), and 13 of 17 go the right way. This missed our marks.", "The crystals' ionisation energies in HSE06, one-shot or self-consistent, against 9 from photoemission on oxides and GaN: 7% off on average (our mark is 10%), and 3 are too large in size; the changes between them are 71% off (mark 50%), and 24 of 27 go the right way. This missed our marks.", "A search with twice the effort, from another seed, found a lower form, by over 0.02 J/m², in 3 of 34 films with an ending or moved ions that keep their phase. The largest gain was 0.09 J/m², or 8% of their mean surface energy.", "The records give the forms so found, but a film with no such start may have missed as much.", "With hydrogen on the faces, the levels depend on which of several nearly tied arrangements is lowest. In 33 of our first 94 watered films with several forms, those within 0.1 eV of each other differed by over 0.5 eV in the vacuum's step, and by up to 1.9 eV, or 30% of an ionisation energy.", "In PBEsol, Quantum ESPRESSO's energies for each area differ from VASP's by 1.1% on average, in 82 of our bare films.", "On average over the 319 of our bare ZrO2 films that had both, one-shot HSE06 differs from self-consistent HSE06 by 0.2% in the energy for each area, +0.05 eV (+0.6%) in the ionisation energy and +0.12 eV (+2.4%) in the gap."], "doubts": ["Some of these results are doubtful; see the notes after them."], "thickness_at_the_crystal's_density_nm": 1.43, "r²SCAN+rVV10_phase": "Of the 81 bonds that its middle has as cut, it has broken 0, and it has made 1 new. As vectors they lie 0.16 Å from the crystal's. The coordination there is 6.5. So it keeps its phase.", "energies": {"about": "The film's energy over that of its crystal and the gases, for the area of its two faces, so it's their mean. The cell takes up 6 H2O, as free molecules at 0 K.", "excess_energy_J_per_m2": {"r²SCAN+rVV10": 0.039, "r²SCAN": -0.022, "PBEsol": -0.084, "LDA": -0.354, "one-shot HSE06": 0.056}, "the_compound's_usual_phase": "monoclinic (P2₁/c)", "the_film's_energy_over_that_phase's_crystal_and_the_gases_meV_per_cation": {"r²SCAN+rVV10": 46.4, "r²SCAN": 43.4, "PBEsol": 27.4, "LDA": -64.4, "one-shot HSE06": 78.9}, "its_own_crystal's_part_of_that_meV_per_cation": {"r²SCAN+rVV10": 34.8, "r²SCAN": 50.0, "PBEsol": 52.3, "LDA": 40.1, "one-shot HSE06": 62.4}, "coverage": "7.93 × (H2O taken up) per nm²", "energy_of_the_change_from_the_bare_film_eV": {"for": "each (H2O taken up)", "r²SCAN+rVV10": -1.494, "r²SCAN": -1.348, "PBEsol": -1.305, "LDA": -1.697, "one-shot HSE06": -1.189, "methods_agree_on_the_sign": "yes"}}, "r²SCAN+rVV10_stress": {"about": "The film's stress beyond its crystal's, as the mean of its two faces. It's positive where a face would shrink, and x is along the cell's first axis.", "excess_stress_N_per_m": {"xx": -1.24, "yy": -1.86, "xy": -0.05}}, "r²SCAN+rVV10_polarisation": {"the_crystal's_bound_charge_by_formal_charges": "0.91 e on each face of the cell (39 μC/cm²), positive on the bottom", "cations'_mean_shift_against_the_anions_along_x_y_and_the_normal_A": {"in_the_crystal": [0.0, 0.205, -0.204], "in_the_film's_middle": [0.002, 0.196, -0.063]}, "about_that_shift": "The film's is the crystal's, plus the mean change in each middle cation's offset from the centre of the 8 anions that are its nearest in the unstrained crystal.", "that_shift_in_the_middle_along_the_crystal's_as_percent_of_it": 63}, "levels_eV": {"the_top's_vacuum_over_the_bottom's": {"r²SCAN+rVV10": 2.05, "r²SCAN": 2.05, "PBEsol": 1.85, "LDA": 1.89}, "about_the_edges": "Against the vacuum beside each face. The film's own edges are its last filled and first empty levels, wherever in the film they lie. The crystal's edges are those of the bulk, placed by the mean potential at the middle layers' cations, so they leave out surface states and confinement.", "the_film's_own_edges": {"r²SCAN+rVV10": {"top": {"ionisation_energy": 7.02, "electron_affinity": 4.02}, "bottom": {"ionisation_energy": 4.96, "electron_affinity": 1.96}, "gap": 3.0}, "one-shot HSE06": {"top": {"ionisation_energy": 7.79, "electron_affinity": 3.54}, "bottom": {"ionisation_energy": 5.73, "electron_affinity": 1.48}, "gap": 4.25}}, "the_crystal's_edges": {"r²SCAN+rVV10": {"top": {"ionisation_energy": 7.72, "electron_affinity": 3.34}, "bottom": {"ionisation_energy": 5.67, "electron_affinity": 1.28}, "gap": 4.38}, "one-shot HSE06": {"top": {"ionisation_energy": 8.47, "electron_affinity": 2.86}, "bottom": {"ionisation_energy": 6.41, "electron_affinity": 0.81}, "gap": 5.61}}, "change_in_the_crystal's_ionisation_energy_from_the_bare_film_as_the_faces'_mean": {"r²SCAN+rVV10": 0.51, "one-shot HSE06": 0.5, "methods_agree_on_the_sign": "yes"}}, "r²SCAN+rVV10_structure": {"about": "Coordinations are Hoppe's effective ones, with their weighted bond lengths. An anion's charge is Bader's, with its hydrogens'. A face's anions are those down to 1.2 Å under its outer layer of cations.", "space_group_within_0.05_A": "P1", "its_cut_leaves_two_like_faces": false, "the_crystal": {"coordination": 6.8, "bond_A": 2.148, "bader_charge_e": 2.68, "anions": ["4 O on 3 cations at 2.12 Å, -1.33 e", "4 O on 4 cations at 2.19 Å, -1.35 e"]}, "layers_of_cations_from_the_top": {"coordination": [6.4, 6.6, 6.5, 6.4, 6.4, 6.5, 6.8, 6.5], "bond_A": [2.129, 2.135, 2.139, 2.131, 2.133, 2.138, 2.145, 2.134], "bader_charge_e": [2.7, 2.68, 2.68, 2.68, 2.68, 2.68, 2.68, 2.69]}, "spacings_between_them_A": [1.821, 1.774, 1.804, 1.81, 1.807, 1.85, 1.653], "their_changes_from_the_crystal's_percent": [1.5, -1.1, 0.6, 0.9, 0.7, 3.1, -7.8], "each_face's_anions_and_any_foreign_ones_inside": {"top": ["2 O on 3 cations at 2.08 Å, -1.29 e", "2 OH on 1 cation at 2.06 Å, -0.66 e", "2 OH on 2 cations at 2.18 Å, -0.71 e", "1 OH2 on 1 cation at 2.35 Å, +0.01 e"], "bottom": ["2 O on 3 cations at 2.10 Å, -1.31 e", "2 OH on 1 cation at 2.11 Å, -0.70 e", "1 OH on 2 cations at 2.20 Å, -0.72 e", "1 OH on 3 cations at 2.28 Å, -0.69 e", "1 OH2 on 1 cation at 2.29 Å, -0.00 e"]}, "cell_A": [[5.273, 0.0, 0.0], [0.0, 7.175, 0.0], [0.0, 0.0, 31.4]], "fractional_positions": {"H": "0.7058 0.5645 0.7774; 0.6563 0.1109 0.7774; 0.2195 0.3998 0.7716; 0.0281 0.2380 0.7621; 0.8406 0.9998 0.7275; 0.1906 0.9358 0.7213; 0.6812 0.7119 0.2871; 0.6502 0.2478 0.2700; 0.4894 0.9201 0.2478; 0.2520 0.7871 0.2406; 0.8568 0.8028 0.2380; 0.0622 0.4693 0.2226", "O": "0.5940 0.6569 0.7657; 0.2141 0.2678 0.7654; 0.7350 0.1814 0.7548; 0.3736 0.9606 0.7188; 0.8843 0.9004 0.7065; 0.2859 0.4988 0.7017; 0.7619 0.4495 0.6957; 0.1513 0.2115 0.6610; 0.6406 0.1447 0.6483; 0.2293 0.7523 0.6466; 0.7355 0.7164 0.6413; 0.3563 0.4686 0.6019; 0.8641 0.4009 0.5920; 0.2734 0.0017 0.5891; 0.7775 0.9629 0.5825; 0.1514 0.7202 0.5449; 0.6470 0.6568 0.5341; 0.2295 0.2508 0.5313; 0.7272 0.2154 0.5267; 0.3653 0.9683 0.4892; 0.8681 0.9093 0.4748; 0.2903 0.5014 0.4736; 0.7867 0.4665 0.4701; 0.1425 0.2199 0.4334; 0.6323 0.1515 0.4174; 0.2320 0.7552 0.4169; 0.7313 0.7142 0.4107; 0.3341 0.4747 0.3670; 0.8664 0.3863 0.3654; 0.2687 0.0169 0.3615; 0.7699 0.9731 0.3497; 0.1708 0.7422 0.3172; 0.6715 0.6210 0.3104; 0.2683 0.2433 0.3000; 0.7712 0.2437 0.2930; 0.7868 0.9016 0.2556; 0.0657 0.5583 0.2454; 0.2981 0.9186 0.2454", "Zr": "0.4748 0.2487 0.7049; 0.5522 0.7054 0.7036; 0.0311 0.4912 0.6509; 0.9761 0.9772 0.6416; 0.4739 0.7441 0.5916; 0.5314 0.2282 0.5879; 0.9778 0.4776 0.5326; 0.0323 0.9951 0.5320; 0.4810 0.2419 0.4756; 0.5386 0.7298 0.4738; 0.0332 0.4968 0.4207; 0.9706 0.9873 0.4136; 0.4739 0.7594 0.3623; 0.5373 0.2359 0.3542; 0.0454 0.4804 0.3099; 0.0471 0.0063 0.3013"}}, "notes_on_the_results": {"doubts": ["By formal charges, the crystal's polarisation and any moved ions leave over 11 μC/cm² on each face. So its energy and stress include those of the field and the changed polarisation throughout it, and aren't its faces' own.", "The bare film that its change counts from is only metastable, 0.37 J/m² over one that has left the phase, in r²SCAN+rVV10."]}, "run_times": ["a crystal's r²SCAN+rVV10 relaxation in VASP, with steps from PET-MAD, 10 runs (12 to 24 atoms): 274 to 1,537 s each on 16 vCPUs (AMD EPYC, Intel Xeon).", "a search of the faces with the learned potential PET-MAD, 5 runs (48 to 66 atoms): 338 to 1,176 s each on 16 vCPUs (AMD EPYC, Intel Xeon).", "a film's r²SCAN+rVV10 relaxation in VASP, with steps from PET-MAD, 9 runs (48 to 66 atoms): 553 to 2,291 s each on 16 vCPUs (AMD EPYC, Intel Xeon).", "relaxations with the learned potential PET-MAD, 2 runs (48 to 66 atoms): 37 to 53 s each on 8 vCPUs (Intel Xeon).", "a film's single points in VASP, in r²SCAN+rVV10, r²SCAN, PBEsol and the LDA, with Bader's charges by critic2, 2 runs (48 to 66 atoms): 622 to 786 s each on 16 vCPUs (AMD EPYC, Intel Xeon).", "a film's one-shot HSE06 single point in VASP, after one in r²SCAN+rVV10, 2 runs (48 to 66 atoms): 748 to 1,011 s each on 16 vCPUs (AMD EPYC, Intel Xeon).", "a crystal's single points in VASP, in r²SCAN+rVV10, r²SCAN, PBEsol and the LDA, with Bader's charges by critic2 (12 atoms): 174 s on 8 vCPUs (AMD EPYC).", "a crystal's one-shot HSE06 single point in VASP, after one in r²SCAN+rVV10, 3 runs (12 atoms): 171 to 197 s each on 8 vCPUs (AMD EPYC).", "a crystal's single points in VASP, in r²SCAN+rVV10, r²SCAN, PBEsol and the LDA, with Bader's charges by critic2, 2 runs (12 atoms): 179 to 240 s each on 16 vCPUs (AMD EPYC).", "a film's HSE06 single point in VASP, after one in r²SCAN+rVV10 (48 atoms): 6,086 s on 32 vCPUs (AMD EPYC).", "a crystal's HSE06 single point in VASP, after one in r²SCAN+rVV10 (12 atoms): 850 s on 32 vCPUs (AMD EPYC).", "a crystal's r²SCAN+rVV10 relaxation in VASP, with steps from PET-MAD, 2 runs (12 atoms): 330 to 446 s each on 8 vCPUs (Intel Xeon).", "a molecule's r²SCAN+rVV10 relaxation in VASP, and its single points in the other functionals (3 atoms): 457 s on 16 vCPUs (AMD EPYC)."]}